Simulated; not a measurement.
{"formula": "NbVPd2", "space_group": "P4/mmm", "property": "orbital make-up of the electronic states", "method": {"name": "r²SCAN, with Löwdin's projections of the states", "program": "our DFT code", "known_error": "In our tests on 61 crystals, our DFT code and VASP agreed within 0.05 eV on a centre and 1 point on a share nine times in ten, but another choice of orbitals often changes a share by 10 to 60% of itself, and typically moves a centre by 0.1 eV, or by 0.3 for an early metal's d and 0.7 for a metal's p."}, "notes": ["Our DFT code projects the states on free atoms' orbitals, made orthogonal by Löwdin's method, and our own script averages over energy, so counts and shares are approximate.", "A shell's centre is the mean energy of the middle 80% of its filled states, over all its element's atoms, and its marks are the means around their 10% and 90% points. Its count includes its share of the bonds, so a formally empty shell has one too.", "Energies are from the Fermi level, and states are counted down to −12 eV, or −17 for Nb 4d and V 3d. A shell may have gaps between its marks, so its centre is a mean and needn't be a level. Weight in a distant band can pull a mark far out, and the centre too.", "Densities of states are of both spins, and are converged to about 5%, except beside narrow peaks and in dips. Those at the Fermi level are averaged over about 0.1 eV, so beside a steep edge they take in its tail.", "The rest of the states lies in shells that aren't named, such as most elements' outer s, or in no orbital, as between the atoms. Most metals' empty p shells aren't projected on, so their neighbours' counts and shares take in part of that weight."], "caution": "The crystal's structure or ground state is in some doubt; see the notes after the results.", "structure": {"cell": {"a": 2.776, "c": 7.931}, "sites": [["Nb", "1a", 0, 0, 0], ["V", "1b", 0, 0, 0.5], ["Pd", "2h", 0.5, 0.5, 0.2616]], "relaxed_in": "r²SCAN", "starting_structure": "a calculated one from the Alexandria database"}, "values": {"filled_shells": {"Nb 4d": {"electrons_per_atom": 4.2, "centre_eV": -2.28, "lower_mark_eV": -5.0, "upper_mark_eV": -0.4}, "V 3d": {"electrons_per_atom": 3.8, "centre_eV": -1.75, "lower_mark_eV": -4.6, "upper_mark_eV": -0.3}, "Pd 4d": {"electrons_per_atom": 9.2, "centre_eV": -3.79, "lower_mark_eV": -5.2, "upper_mark_eV": -1.9}}, "states_at_the_fermi_level_per_eV_per_atom": 0.73, "mean_states_per_eV_per_atom_in_ranges_from_the_fermi_level": {"−1.5 to 0 eV": 0.95, "−0.3 to 0 eV": 0.8, "0 to 0.3 eV": 0.87, "0 to 1.5 eV": 0.89}, "shares_at_the_fermi_level_percent": {"V 3d": 36, "Nb 4d": 32, "Pd 4d": 23, "the rest": 9}, "states_at_the_fermi_level_per_eV_per_atom_of_its_element": {"Nb 4d": 0.94, "V 3d": 1.06, "Pd 4d": 0.33}}, "ground_state": {"method": "r²SCAN", "program": "our DFT code", "energy_above_hull_meV_per_atom": 83, "magnetic_order": "antiferromagnetic"}, "notes_on_the_results": {"notes": ["Within 1.5 eV of the Fermi level the density of states, per eV and atom and averaged over about 0.1 eV, is highest (1.13) at +0.85 eV. Within 1.5 eV of the Fermi level it is lowest (0.72) at −0.05 eV.", "The remaining notes are on the crystal's structure and ground state.", "Only some starts reach its moments, and DFT often gives such a metal moments that the real one lacks, so this one's may not be real.", "In its magnetic order, a distortion strains the crystal by up to 0.4%, which is averaged out in the structure that is given."]}, "run_times": {"this_property": ["Our DFT code, r²SCAN single point with density of states (8 atoms, 637 k-points, 3,887-point k-mesh for the density of states, spin-polarised): 60 s on 16 vCPUs (AMD EPYC)."]}}